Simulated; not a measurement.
{"formula": "C14H20ClIrN2S", "space_group": "P-1", "property": "effective masses", "method": {"name": "r²SCAN+rVV10 without spin–orbit coupling or phonons, as the bare bands' conductivity masses, averaged over each edge's carriers at 300 K", "program": "The DFT code and BoltzTraP2 26.3.1"}, "notes": ["A carrier's mass is the harmonic mean over directions.", "The distance to the next band is the least at one k-point, among the states within 0.1 eV of the edge.", "A density-of-states mass gives the effective density of states at 300 K, and can lie under the conductivity mass where a band isn't parabolic.", "Spin–orbit coupling on its heavy atoms can change the masses markedly.", "Values are capped at 50 mₑ. A heavier mass is only rough, and the interpolation's noise can make it far too light.", "Coordinates of k are in the reciprocal axes of the conventional cell.", "The remaining notes are on the crystal's structure and ground state.", "In a crystal of molecules, the gap in r²SCAN+rVV10 was typically 35 to 45% narrower than by G₀W₀ in our tests."], "caution": "Some of these results are doubtful; see the notes after them.", "values": {"electron_mass_mₑ": "over 50", "electron_masses_by_direction_mₑ": {"at 2° from [110]": 27, "at 17° from [1−10]": "over 50", "at 16° from the normal to the ab plane": "over 50"}, "electron_density_of_states_mass_mₑ": 15, "effective_density_of_conduction_states_at_300_K_per_cm3": 1.4e+21, "conduction_bottom_at": "near k = (0.21, 0.28, −0.25)", "distance_to_the_next_conduction_band_eV": 0.01, "hole_mass_mₑ": 8.9, "hole_masses_by_direction_mₑ": {"at 2° from a": 3.6, "at 5° from the normal to the ab plane": 21, "at 3° from the normal to the ac plane": "over 50"}, "hole_density_of_states_mass_mₑ": 7.8, "effective_density_of_valence_states_at_300_K_per_cm3": 5.5e+20, "valence_top_at": "zone-boundary point k = (0.5, −0.5, 0)", "distance_to_the_next_valence_band_eV": 0.01}, "structure": {"cell": {"a": 7.188, "b": 8.111, "c": 12.413, "alpha": 82.5, "beta": 80.97, "gamma": 89.25}, "sites": [["N", "2i", 0.1223, 0.2972, 0.1503], ["N", "2i", 0.2268, 0.5248, 0.0198], ["H", "2i", 0.0029, 0.6613, 0.2454], ["H", "2i", -0.0514, 0.7693, 0.6361], ["H", "2i", -0.0604, 0.4233, 0.3879], ["H", "2i", 0.1057, 0.8944, 0.0971], ["H", "2i", 0.1704, 0.0317, 0.618], ["H", "2i", 0.1724, 0.7241, 0.6742], ["H", "2i", 0.1284, 0.7829, 0.42], ["H", "2i", 0.2079, 0.0386, 0.8015], ["H", "2i", 0.1736, 0.317, 0.5639], ["H", "2i", 0.3264, 0.8464, 0.0223], ["H", "2i", 0.1199, 0.8379, 0.9628], ["H", "2i", 0.1938, 0.9565, 0.2545], ["H", "2i", 0.3002, 0.5662, 0.9423], ["H", "2i", 0.3246, 0.8471, 0.4708], ["H", "2i", 0.2935, 0.5452, 0.3679], ["H", "2i", 0.4139, 0.0107, 0.5829], ["H", "2i", 0.3098, 0.0738, 0.332], ["H", "2i", 0.3705, 0.2658, 0.4725], ["H", "2i", 0.3935, 0.5114, 0.5968], ["H", "2i", 0.5126, 0.9984, 0.8587], ["Ir", "2i", 0.4252, 0.3133, 0.781], ["C", "2i", 0.0363, 0.6699, 0.6685], ["C", "2i", 0.0539, 0.4038, 0.2197], ["C", "2i", 0.0644, 0.5764, 0.1896], ["C", "2i", 0.1534, 0.6369, 0.0859], ["C", "2i", 0.1766, 0.8143, 0.0401], ["C", "2i", 0.2123, 0.358, 0.0512], ["C", "2i", 0.3055, 0.0889, 0.6223], ["C", "2i", 0.2792, 0.8098, 0.3974], ["C", "2i", 0.3295, 0.0859, 0.7421], ["C", "2i", 0.316, 0.2661, 0.5604], ["C", "2i", 0.3103, 0.9525, 0.3016], ["C", "2i", 0.3821, 0.6525, 0.3692], ["C", "2i", 0.4319, 0.3811, 0.6101], ["C", "2i", 0.5091, 0.0639, 0.7766], ["S", "2i", 0.306, 0.2192, 0.9644], ["Cl", "2i", 0.4519, 0.6042, 0.7917]], "relaxed_in": "r²SCAN+rVV10", "starting_structure": "a measured one from the Crystallography Open Database"}, "ground_state": {"method": "r²SCAN+rVV10", "program": "dft", "energy_above_hull_meV_per_atom": 171, "magnetic_order": "none"}, "notes_on_the_results": {"notes": ["Electrons, whose edge lies at a point near k = (0.21, 0.28, −0.25): 26.6 mₑ at 2° from [110], 83 at 17° from [1−10] and 110 at 16° from the normal to the ab plane, with a harmonic mean of 51. Their density-of-states mass, with all bands and valleys, is 14.7 mₑ. At the edge's own wavevector, the next band lies 0.09 eV higher. Among the states within 0.1 eV of the edge, that vertical distance falls to about 0.01 eV.", "Holes, whose edge lies at the zone-boundary point k = (0.5, −0.5, 0): 3.56 mₑ at 2° from a, 21.2 at 5° from the normal to the ab plane and 100 at 3° from the normal to the ac plane, with a harmonic mean of 8.87. Their density-of-states mass, with all bands and valleys, is 7.84 mₑ. At the edge's own wavevector, the next band lies 0.07 eV lower. Among the states within 0.1 eV of the edge, that vertical distance falls to about 0.01 eV.", "HSE06 puts the conduction bottom at zone-boundary point k = (0, 0.5, 0.5), so the electrons' masses may differ from these.", "The remaining notes are on the crystal's structure and ground state.", "Its volume ends 7% smaller than in the measured structure from which it began. The calculation leaves out thermal and zero-point expansion."], "on_the_method": {"known_error": "We have no test on crystals of molecules or on bands as narrow as its electrons' and holes', whose masses depend strongly on the functional, and whose real carriers often hop as small polarons."}}, "run_times": {"this_property": ["r²SCAN+rVV10 single point with band energies, 5 runs (78 atoms, 18 k-points): from 17 s (bands at 1 k-point) to 79 s (bands at 320 k-points) on 16 vCPUs, summing to 4.0 min.", "BoltzTraP2, band interpolation and Boltzmann transport (78 atoms, 6 bands, 213 irreducible k-points): 2 s on 4 vCPUs (Intel Xeon).", "Together these used 64 vCPU-minutes."]}}